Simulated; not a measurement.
{"material": "Al(001) on ReB₂(11−20) (rhenium diboride structure)", "family": "metal films on borides", "design": {"metal": "Al(001)", "substrate": "ReB2(11-20)"}, "interface": "Al(001) on ReB₂(11−20) (rhenium diboride structure)", "metal_structure": "fcc", "model": "A clean film on a clean face, at 0 K. It is strained to a common cell with at least six of its atoms to a layer, and never to a smaller one or a multiple of that, even where the two lattices match, so it usually meets the face at many different sites. The work of adhesion is the work to part them, or twice the metal's surface energy if that is less. The contact angle follows from it by the Young–Dupré equation.", "method": "r²SCAN+rVV10 with PAW at 450 eV, in the DFT code. The learned potential PET-MAD searched for the face's reconstruction and the film's placing, and DFT relaxed the lowest that it found, with the ceramic's lower half held and the film's outer layers rigid. There is no dipole correction. Each material's crystal and surface energy, and an insulator's band edges, were calculated once beforehand, and aren't among this design's timed runs.", "check_against_measurements": {"summary": "The work of adhesion was compared with published wetting, mostly read at second hand (Samsonov 1973, Passerone 2006 and 2007, and others). Nearly all is of liquid drops, whose works were divided by 0.78, the median ratio of the liquids' measured tensions to the calculated surface energies. On 18 pairs, changes were 1.21 J/m² off, against 1.36 for predicting none. All 18 were calculated to wet fully, though 13 were measured at over 90°, perhaps on oxidised faces. Each value is then twice the metal's surface energy, whatever the substrate. With one disputed pair, Cu on TiB₂, the method is no better than predicting no change. The height is unchecked. Those pairs are all on TiB₂, ZrB₂ and HfB₂, so the other borides are unchecked, as are films of Sb, Bi and compounds.", "properties": {"work of adhesion": {"bar": "missed, with an error in a change of 1.21 J/m² where at most 0.45 was allowed, and 55% of signs right where 80% were needed", "least_change_taken_as_resolved": "1.3 J/m²"}}}, "caution": "Some of these results are doubtful; see the notes after them.", "work_of_adhesion_J_per_m2": 2.39, "work_to_part_J_per_m2": 3.92, "work_to_part_before_sides_relax_J_per_m2": 4.45, "work_to_part_by_PET_MAD_J_per_m2": 3.34, "given_back_as_sides_relax_J_per_m2": {"film": 0.36, "ceramic": 0.17}, "contact_angle_degrees": 0, "metal_surface_energy_J_per_m2": 1.2, "ceramic_surface_energy_mean_of_both_faces_J_per_m2": 4.25, "first_layer_above_highest_ceramic_atom_angstrom": 1.69, "first_layer_to_nearest_ceramic_atom": {"Al–Re": {"least_angstrom": 2.54, "mean_angstrom": 2.67, "film_atoms": 9, "film_atoms_near_the_least": 9, "near_means_within_angstrom": 0.35}, "Al–B": {"least_angstrom": 2.15, "mean_angstrom": 2.26, "film_atoms": 9, "film_atoms_near_the_least": 9, "near_means_within_angstrom": 0.35}}, "in_the_top_angstrom_of_a_cell_of_the_bare_face": "4 B and 2 Re", "area_angstrom2": 74.8, "film_principal_strains": [0.0686, -0.0221], "angle_as_laid_between_film_shortest_in_plane_bond_and_face_shortest_repeat_degrees": 36.6, "k_mesh": [3, 3, 1], "crystals": ["ReB₂ is indexed in P63/mmc, with a = 2.897 Å, c = 7.457 Å, as DFT relaxed it. It started from the Crystallography Open Database's entry 2310090, which PET-MAD relaxed first."], "structure_relaxed_by_PET_MAD": {"cell_angstrom": [[5.018, 7.457, 0.0], [-5.018, 7.457, 0.0], [0.0, 0.0, 26.111]], "elements": ["Re", "Re", "B", "B", "B", "B", "Re", "Re", "B", "B", "B", "B", "Re", "Re", "B", "B", "B", "B", "Re", "Re", "B", "B", "B", "B", "Re", "Re", "Re", "Re", "B", "B", "B", "B", "B", "B", "B", "B", "Re", "Re", "Re", "Re", "B", "B", "B", "B", "B", "B", "B", "B", "Re", "Re", "Re", "Re", "B", "B", "B", "B", "B", "B", "B", "B", "Re", "Re", "B", "B", "B", "B", "Re", "Re", "B", "B", "B", "B", "Al", "Al", "Al", "Al", "Al", "Al", "Al", "Al", "Al", "Al", "Al", "Al", "Al", "Al", "Al", "Al", "Al", "Al", "Al", "Al", "Al", "Al", "Al", "Al", "Al", "Al", "Al", "Al", "Al", "Al", "Al", "Al", "Al", "Al", "Al", "Al"], "positions_angstrom": [[0.723, 1.864, 5.593], [0.723, 9.321, 5.593], [0.785, 4.031, 5.5], [0.785, 11.488, 5.5], [0.784, 7.153, 5.502], [-4.234, 7.153, 5.502], [-0.725, 13.05, 5.593], [-0.725, 5.593, 5.593], [-0.785, 10.882, 5.503], [-0.785, 3.425, 5.503], [-0.786, 7.759, 5.501], [4.232, 7.759, 5.501], [-1.678, 9.321, 6.836], [3.34, 9.321, 6.836], [-1.697, 11.545, 6.856], [-1.697, 4.088, 6.856], [3.321, 7.097, 6.856], [-1.697, 7.097, 6.856], [1.677, 5.592, 6.836], [-3.342, 5.592, 6.836], [1.696, 3.369, 6.855], [1.696, 10.826, 6.855], [-3.322, 7.816, 6.855], [1.696, 7.816, 6.855], [-0.836, 13.05, 8.323], [-0.836, 5.593, 8.323], [0.836, 1.864, 8.323], [0.836, 9.321, 8.323], [-0.836, 10.827, 8.323], [-0.836, 3.37, 8.323], [0.836, 4.087, 8.323], [0.836, 11.544, 8.323], [0.836, 7.098, 8.323], [-4.182, 7.098, 8.323], [-0.836, 7.815, 8.323], [4.182, 7.815, 8.323], [1.677, 5.592, 9.755], [-3.338, 5.59, 9.757], [-1.675, 9.32, 9.767], [3.338, 9.32, 9.754], [1.675, 3.373, 9.765], [1.673, 10.831, 9.778], [-1.672, 11.54, 9.767], [-1.676, 4.082, 9.77], [3.338, 7.102, 9.759], [-1.672, 7.101, 9.767], [-3.341, 7.812, 9.763], [1.669, 7.814, 9.766], [-0.815, 13.046, 11.217], [-0.817, 5.586, 11.237], [0.812, 1.861, 11.206], [0.826, 9.326, 11.248], [-0.82, 10.835, 11.222], [-0.856, 3.365, 11.227], [0.829, 4.076, 11.198], [0.861, 11.546, 11.244], [0.838, 7.108, 11.215], [-4.177, 7.101, 11.195], [-0.843, 7.817, 11.221], [4.178, 7.802, 11.192], [-1.728, 9.332, 12.641], [3.34, 9.287, 12.631], [-1.714, 11.537, 12.55], [-1.698, 4.051, 12.663], [3.293, 7.084, 12.608], [-1.714, 7.111, 12.587], [1.712, 5.57, 12.612], [-3.285, 5.608, 12.613], [1.714, 3.384, 12.563], [1.7, 10.843, 12.722], [-3.348, 7.804, 12.638], [1.706, 7.809, 12.601], [-2.223, 7.544, 14.643], [0.539, 9.287, 13.977], [-2.557, 11.43, 14.629], [-5.553, 12.998, 13.986], [0.97, 11.903, 14.749], [-0.043, 14.371, 14.039], [-2.812, 14.671, 14.609], [-4.241, 9.439, 14.003], [-1.608, 17.981, 14.834], [-1.847, 5.098, 16.582], [-0.148, 7.509, 16.482], [-2.409, 9.203, 16.7], [-4.6, 10.812, 16.556], [1.434, 9.926, 16.645], [-0.792, 11.639, 16.685], [-3.029, 13.242, 16.788], [0.895, 14.138, 16.647], [-1.293, 15.76, 16.623], [-2.165, 7.095, 18.616], [-0.492, 9.581, 18.616], [-2.722, 11.238, 18.616], [-4.953, 12.895, 18.616], [1.181, 12.066, 18.616], [-1.05, 13.723, 18.616], [-3.28, 15.38, 18.616], [-4.395, 8.752, 18.616], [-1.607, 17.866, 18.616], [-1.886, 5.024, 20.611], [-0.213, 7.509, 20.611], [-2.444, 9.166, 20.611], [-4.674, 10.823, 20.611], [1.46, 9.995, 20.611], [-0.771, 11.652, 20.611], [-3.001, 13.309, 20.611], [0.902, 14.138, 20.611], [-1.328, 15.795, 20.611]]}, "structure_relaxed_by_DFT": {"cell_angstrom": [[5.018, 7.457, 0.0], [-5.018, 7.457, 0.0], [0.0, 0.0, 26.111]], "elements": ["Re", "Re", "B", "B", "B", "B", "Re", "Re", "B", "B", "B", "B", "Re", "Re", "B", "B", "B", "B", "Re", "Re", "B", "B", "B", "B", "Re", "Re", "Re", "Re", "B", "B", "B", "B", "B", "B", "B", "B", "Re", "Re", "Re", "Re", "B", "B", "B", "B", "B", "B", "B", "B", "Re", "Re", "Re", "Re", "B", "B", "B", "B", "B", "B", "B", "B", "Re", "Re", "B", "B", "B", "B", "Re", "Re", "B", "B", "B", "B", "Al", "Al", "Al", "Al", "Al", "Al", "Al", "Al", "Al", "Al", "Al", "Al", "Al", "Al", "Al", "Al", "Al", "Al", "Al", "Al", "Al", "Al", "Al", "Al", "Al", "Al", "Al", "Al", "Al", "Al", "Al", "Al", "Al", "Al", "Al", "Al"], "positions_angstrom": [[0.723, 1.864, 5.593], [0.723, 9.321, 5.593], [0.785, 4.031, 5.5], [0.785, 11.488, 5.5], [0.784, 7.153, 5.502], [-4.234, 7.153, 5.502], [-0.725, 13.05, 5.593], [-0.725, 5.593, 5.593], [-0.785, 10.882, 5.503], [-0.785, 3.425, 5.503], [-0.786, 7.759, 5.501], [4.232, 7.759, 5.501], [-1.678, 9.321, 6.836], [3.34, 9.321, 6.836], [-1.697, 11.545, 6.856], [-1.697, 4.088, 6.856], [3.321, 7.097, 6.856], [-1.697, 7.097, 6.856], [1.677, 5.592, 6.836], [-3.342, 5.592, 6.836], [1.696, 3.369, 6.855], [1.696, 10.826, 6.855], [-3.322, 7.816, 6.855], [1.696, 7.816, 6.855], [-0.836, 13.05, 8.323], [-0.836, 5.593, 8.323], [0.836, 1.864, 8.323], [0.836, 9.321, 8.323], [-0.836, 10.827, 8.323], [-0.836, 3.37, 8.323], [0.836, 4.087, 8.323], [0.836, 11.544, 8.323], [0.836, 7.098, 8.323], [-4.182, 7.098, 8.323], [-0.836, 7.815, 8.323], [4.182, 7.815, 8.323], [1.677, 5.592, 9.758], [-3.34, 5.592, 9.76], [-1.675, 9.321, 9.769], [3.336, 9.323, 9.759], [1.674, 3.37, 9.762], [1.673, 10.83, 9.775], [-1.672, 11.544, 9.766], [-1.676, 4.086, 9.77], [3.34, 7.098, 9.758], [-1.673, 7.1, 9.768], [-3.342, 7.815, 9.764], [1.672, 7.817, 9.764], [-0.81, 13.047, 11.208], [-0.813, 5.59, 11.22], [0.804, 1.865, 11.206], [0.816, 9.327, 11.236], [-0.817, 10.824, 11.216], [-0.849, 3.36, 11.224], [0.817, 4.087, 11.193], [0.845, 11.554, 11.232], [0.824, 7.095, 11.2], [-4.184, 7.092, 11.198], [-0.84, 7.833, 11.219], [4.189, 7.811, 11.184], [-1.744, 9.348, 12.621], [3.324, 9.284, 12.605], [-1.708, 11.523, 12.562], [-1.679, 4.048, 12.68], [3.306, 7.102, 12.597], [-1.696, 7.12, 12.603], [1.728, 5.578, 12.591], [-3.285, 5.605, 12.602], [1.672, 3.392, 12.59], [1.699, 10.854, 12.707], [-3.364, 7.806, 12.657], [1.677, 7.796, 12.594], [-2.25, 7.471, 14.67], [0.55, 9.314, 13.965], [-2.531, 11.438, 14.626], [-5.55, 12.994, 13.965], [1.067, 11.942, 14.784], [-0.066, 14.328, 14.065], [-2.842, 14.732, 14.616], [-4.235, 9.397, 14.026], [-1.56, 17.981, 14.818], [-1.796, 5.09, 16.587], [-0.108, 7.507, 16.489], [-2.333, 9.237, 16.63], [-4.552, 10.83, 16.563], [1.494, 9.944, 16.62], [-0.738, 11.653, 16.674], [-2.964, 13.241, 16.732], [0.97, 14.166, 16.63], [-1.23, 15.765, 16.56], [-2.098, 7.105, 18.55], [-0.425, 9.591, 18.55], [-2.656, 11.248, 18.55], [-4.886, 12.905, 18.55], [1.247, 12.077, 18.55], [-0.983, 13.734, 18.55], [-3.213, 15.391, 18.55], [-4.328, 8.762, 18.55], [-1.54, 17.877, 18.55], [-1.819, 5.034, 20.545], [-0.147, 7.52, 20.545], [-2.377, 9.177, 20.545], [-4.607, 10.834, 20.545], [1.526, 10.005, 20.545], [-0.704, 11.662, 20.545], [-2.934, 13.32, 20.545], [0.969, 14.148, 20.545], [-1.262, 15.805, 20.545]]}, "work_of_adhesion_is_capped": "The calculated work to part is larger than the metal's own work of cohesion, so the work of adhesion is the latter. The work to part is the interface's, and a margin of under about 0.1 J/m² doesn't settle which would break first.", "notes_on_the_results": {"warnings": ["The first layer's atoms have moved sideways against one another by 0.6 Å in rms, so that layer has turned or rearranged under the rest of the film, and the results are for that structure. In PET-MAD this placing takes 3.34 J/m² to part, against a median of 3.32 for all 16."]}, "run_times": ["search of a film's placings with PET-MAD (108 atoms): 136 s on 16 vCPUs (AMD EPYC).", "r²SCAN+rVV10 relaxation of a slab, 5 runs (36 to 108 atoms): 37 to 197 s each on 16 vCPUs (AMD EPYC)."]}